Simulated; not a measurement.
{"formula": "BaAl4Se7", "space_group": "Pmn2_1", "property": "Bader charges", "method": {"name": "r²SCAN+rVV10, with Bader's analysis of the density", "program": "our DFT code", "known_error": "In our tests on over 100 crystals, our DFT code's and VASP's mean charges of an element differed by 0.01 e in the median, and by about 0.3 e at most, in perchlorates, where our DFT code's match a calculation with all the electrons."}, "notes": ["Sites are numbered by element in the order of the structure's list, and are given only where an element's atoms differ by 0.05 e or more.", "A Bader charge is not an oxidation state: in a salt it's usually smaller, and in an alloy it also counts how the atoms share the space.", "Our own script averages the atoms' charges, and gives any maximum of the density on a bond between two like atoms of a non-metal or metalloid to those atoms.", "The remaining notes are on the crystal's structure and ground state.", "The gap in r²SCAN+rVV10 is typically 20 to 30% too narrow, by our tests."], "values": {"mean_charges_e": {"Ba": 1.57, "Al": 2.23, "Se": -1.5}, "charges_of_unlike_sites_e": {"Se1": -1.47, "Se2": -1.48, "Se3": -1.48, "Se4": -1.55}, "mean_basin_volumes_Å3": {"Ba": 30.2, "Al": 6.1, "Se": 36.7}}, "structure": {"cell": {"a": 15.454, "b": 6.515, "c": 6.191}, "sites": [["Ba", "2a", 0, 0.1526, 0], ["Al", "4b", 0.1199, 0.6695, 0.3723], ["Al", "4b", 0.2485, 0.1845, 0.3896], ["Se", "2a", 0, 0.8634, 0.4939], ["Se", "4b", 0.1138, 0.3234, 0.4862], ["Se", "4b", 0.1152, 0.6887, 0.9894], ["Se", "4b", 0.2452, 0.1744, 0.9951]], "relaxed_in": "r²SCAN+rVV10", "starting_structure": "a calculated one from the Alexandria database"}, "ground_state": {"method": "r²SCAN+rVV10", "program": "our DFT code", "energy_above_hull_meV_per_atom": 12, "magnetic_order": "none"}, "run_times": {"this_property": ["Our DFT code, r²SCAN+rVV10 single point with Bader charges (24 atoms, 60 k-points): 19 s on 16 vCPUs (AMD EPYC)."]}}